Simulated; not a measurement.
{"formula": "LiCl", "space_group": "Fm-3m", "property": "the cohesive energy, and the share of it that comes from correlation", "method": {"name": "AFQMC on cohesion, starting from the crystal as relaxed in r²SCAN", "program": "Our DFT code; VASP 6.6.1", "as_run": ["Our DFT code calculated the energy by auxiliary-field quantum Monte Carlo (AFQMC) for the structure that r²SCAN relaxed, in a supercell of 8 atoms at one k-point, with a basis made from PBEsol's orbitals. VASP carried it to the infinite crystal by the random-phase approximation (RPA) on Hartree–Fock orbitals."], "by_quantity": ["cohesive energy: AFQMC"], "in_general": "Auxiliary-field quantum Monte Carlo (AFQMC), without a constraint, in a supercell of up to 168 electrons, carried to the infinite crystal by Hartree–Fock and the random-phase approximation (RPA). It leaves out vibrations and spin–orbit coupling. Our DFT code does the random walk, with harder atomic datasets than a ground state's, at their own cutoff. VASP gives Hartree–Fock and the RPA. Our own scripts choose the supercells, extrapolate in the basis and the k-mesh, and add the parts.", "caveats": ["The error is judged from tests against measurements, the walk's noise and the supercell's shape."]}, "notes": ["Our DFT code calculated the energy by auxiliary-field quantum Monte Carlo (AFQMC) for the structure that r²SCAN relaxed, in a supercell of 8 atoms at one k-point, with a basis made from PBEsol's orbitals. VASP carried it to the infinite crystal by the random-phase approximation (RPA) on Hartree–Fock orbitals.", "The error is judged from tests against measurements, the walk's noise and the supercell's shape. Much of it cancels between two forms of one formula, whose corrections have differed by about 0.02 eV per atom in our runs. The walk had 104 orbitals, and was carried to a complete basis by walking with more for each electron in a cell of 2 atoms."], "values": {"cohesive_energy_by_AFQMC_in_eV_per_atom": 3.63, "correction_by_AFQMC_to_the_cohesive_energy_in_eV_per_atom": 0.12, "share_of_the_cohesive_energy_that_comes_from_correlation_in_%": 26}, "structure": {"cell": {"a": 5.113}, "sites": [["Li", "4a", 0, 0, 0], ["Cl", "4b", 0.5, 0.5, 0.5]], "relaxed_in": "r²SCAN", "starting_structure": "a measured one from the Crystallography Open Database"}, "notes_on_the_results": {"notes": ["Cohesive energy by AFQMC: 3.63 ± 0.06 eV per atom, from free atoms that are calculated in the same way, without zero-point motion.", "r²SCAN itself gives 3.51 eV per atom, so the correction by AFQMC is 0.12 ± 0.06.", "On the same structure, Hartree–Fock gives 2.70 eV per atom, and with the RPA's correlation on its orbitals it gives 3.41. The walk adds 0.22 to that, since the RPA overstates the free atoms' correlation more than the crystal's. So correlation gives 26 ± 1% of the cohesive energy."], "on_the_method": {"uncertainty_of_the_calculation": {"cohesive energy": "0.06 eV per atom"}}}, "run_times": {"this_calculation": ["Our DFT code, PBEsol ground state (2 atoms, 5×5×5 k-mesh): 3 s on 4 vCPUs (Intel Xeon).", "Our DFT code, free-projection AFQMC energy with its PBEsol orbitals, 4 runs (1 k-point): from 4 s (2 atoms, 8 correlated electrons, 26 orbitals, statistical error of 0.7 meV per atom) to 85 s (8 atoms, 32 correlated electrons, 104 orbitals, statistical error of 0.6 meV per atom) on 16 vCPUs (Intel Xeon), summing to 4.0 min."]}}